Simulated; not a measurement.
{"formula": "CuCd2Cl6", "space_group": "C2/m", "property": "one free layer's structure and bands, and the energy to peel it off the crystal", "method": {"name": "r²SCAN+rVV10, with HSE06 for the gap that is marked so", "program": "dft", "known_error": "Layers with moments or a Hubbard U are all but untested against measurement, and in our tests of r²SCAN+rVV10 on others its exfoliation energies lay within the wide scatter of measurements for three crystals and 35% under the one measurement for a fourth, the gaps of 11 monolayers were on average a fifth narrower than tunnelling spectra give on a substrate (which itself narrows them), and the ionisation energies of three dichalcogenides were within 0.15 eV of the usual values on a substrate, so that with the narrow gaps their affinities came out 0.4 to 0.6 eV too large, while wide-gap BN's ionisation energy was 1.5 eV too small. Those tests were all without HSE06."}, "notes": ["Here k is in the reciprocal vectors of the layer's cell.", "The layer's values leave out spin–orbit coupling.", "The free layer keeps the order of spins that it has within the crystal, and no other was tried.", "The shortest contact between the crystal's layers is Cl–Cl.", "The layer was relaxed with about 14 Å of vacuum between its images, keeping its symmetry, and wasn't tested for distortions or unstable vibrations. Its cell is converged to about 0.3% by its stress, with any steps made between relaxations in fixed cells.", "The space group and the ground state are the bulk crystal's, as are the sizes of the errors in the later notes, though their warnings about the method hold for the layer too.", "The remaining notes are on the crystal's structure and ground state.", "Without a U, the gap in r²SCAN+rVV10 of a compound with moments on an open d shell can be several times too narrow.", "r²SCAN+rVV10 can choose the wrong magnetic order, or give one to a crystal that really has none."], "caution": "Some of these results are doubtful; see the notes after them.", "values": {"exfoliation_energy_meV_per_Å2": 12.4, "exfoliation_energy_meV_per_atom": 50, "exfoliation_energy_from_a_better_stacking_meV_per_Å2": 12.8, "layer_band_gap_eV": 0.47, "layer_gap_is_direct": null, "layer_least_direct_gap_within_one_spin_eV": 0.48, "layer_least_direct_gap_at": "k = (0, 0.5)", "layer_band_gap_hse06_eV": 2.37, "layer_ionisation_energy_eV": 7.07, "layer_electron_affinity_eV": 6.59, "layer_magnetic_order": "ferromagnetic", "layer_net_moment_μB_per_formula_unit": 1.0, "layer_thickness_between_outermost_nuclei_Å": 3.01, "layer_strain_when_freed_percent": {"least": -0.3, "greatest": 0.0}, "layer_spacing_in_the_crystal_Å": 5.8, "shortest_contact_between_layers_Å": 3.63}, "structure": {"free_layer": {"layer_group_in_its_standard_setting": "c2/m11", "cell": {"a": 3.779, "b": 9.718, "gamma": 101.21}, "columns": ["element", "x", "y", "height_Å", "moment_within_its_sphere_μB"], "atoms": [["Cu", 0.0, 0.0, 0.0, 0.61], ["Cd", 0.6638, 0.3276, -0.18, 0.0], ["Cd", 0.3362, 0.6724, 0.18, 0.0], ["Cl", 0.2298, 0.4595, -1.503, 0.0], ["Cl", 0.5486, 0.0973, -1.45, 0.08], ["Cl", 0.9006, 0.8011, -1.265, 0.08], ["Cl", 0.0994, 0.1989, 1.265, 0.08], ["Cl", 0.4514, 0.9028, 1.45, 0.08], ["Cl", 0.7702, 0.5405, 1.503, 0.0]], "relaxed_in": "r²SCAN+rVV10"}, "bulk_crystal": {"cell": {"a": 13.127, "b": 3.788, "c": 8.69, "beta": 104.05}, "sites": [["Cu", "2a", 0, 0, 0], ["Cd", "4i", 0.3218, 0, 0.6853], ["Cl", "4i", 0.0291, 0, 0.2691], ["Cl", "4i", 0.3196, 0, 0.3801], ["Cl", "4i", 0.3672, 0, 0.9862]], "relaxed_in": "r²SCAN+rVV10", "starting_structure": "a calculated one from the Alexandria database"}}, "ground_state": {"method": "r²SCAN+rVV10", "program": "dft", "energy_above_hull_meV_per_atom": 37, "magnetic_order": "ferromagnetic", "kind_of_order_is_decided_in_this_method": false}, "notes_on_the_results": {"notes": ["By an estimate from runs of rigid layers, the crystal would gain 0.4 meV/Å² by sliding its layers to another stacking.", "The layer's gap comes out indirect, with its valence top at Γ and its conduction bottom at k = (0, 0.5), but by under 0.1 eV, too little for the method to settle.", "In HSE06, by the DFT code, at the same positions and without spin–orbit coupling, the layer's gap is 2.37 eV. The crystal's gap in HSE06 is 2.24 eV.", "The remaining notes are on the crystal's structure and ground state.", "The magnetic order is undecided, since the lowest states are too close to rank with confidence."]}, "run_times": {"this_property": ["r²SCAN+rVV10 single point, 10 runs (9 atoms, spin-polarised): from 12 s (32 k-points, cell with vacuum) to 30 s (224 k-points) on 16 vCPUs (Intel Xeon), summing to 3.9 min.", "r²SCAN+rVV10 relaxation in a fixed cell, 4 runs (9 atoms, 32 k-points, spin-polarised, cell with vacuum): from 15 s (5 steps) to 78 s (4 steps) on 16 vCPUs (Intel Xeon), summing to 3.1 min.", "r²SCAN+rVV10 single point with band energies, 2 runs (9 atoms, 32 k-points, spin-polarised, cell with vacuum): 34 s (bands at 73 k-points) and 37 s (bands at 25 k-points) on 16 vCPUs (Intel Xeon).", "HSE06 single point with band energies, 2 runs (9 atoms, bands at 5 k-points, spin-polarised): 43 s (36 k-points) and 55 s (12 k-points) on 16 vCPUs (Intel Xeon).", "Together these used 2.6 vCPU-hours."]}}